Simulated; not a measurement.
{"formula": "TlTbP2Se6", "space_group": "P2_1", "property": "large polarons", "method": {"name": "r²SCAN+rVV10, by Fröhlich's model and Feynman's solution of it, from the band masses, the Born charges and the vibrations at Γ, with the response to a field in r²SCAN", "program": "our DFT code", "known_error": "In our tests on six simple semiconductors and halides, the electrons' coupling lay within 20% of the value that follows from measurements in five (listed by Devreese, arXiv:cond-mat/0004497) and was half of it in CuCl (whose measured phonon we took from memory), and holes, edges of d or f bands and compounds of Pb, Bi or Po weren't tested; none of those tests used our PAW files with 4f in the core."}, "notes": ["Spin–orbit coupling is left out. Where an edge is made of the levels of Tl or Se, other than s levels, it can change that carrier's mass severalfold, and the other values change with the mass.", "With 4f held in the core, the band edges are those of the other electrons, and the real crystal may have a 4f level between them.", "Masses are in electron masses, at the polar phonons' energy from each band edge, and α is the Fröhlich coupling. The model leaves out short-range forces, which can trap a carrier whatever its α.", "Here k is in the reciprocal vectors of the cell that is given.", "The remaining notes are on the crystal's structure and ground state.", "Tb is calculated as trivalent, with its 4f electrons held in the core, so their moment and levels are left out. Its PAW file is pslibrary's, regenerated with an added f projector that was set by agreement with VASP.", "The gap in r²SCAN+rVV10 is typically 20 to 30% too narrow, by our tests.", "The ground state's values with spin–orbit coupling are our DFT code's without it, plus the changes that VASP finds in r²SCAN, since our DFT code can't add it with our PAW files that hold 4f electrons in the core."], "values": {"electron_frohlich_coupling": 1.94, "electron_polaron_binding_meV": 31, "electron_polaron_mass_m_e": 2.0, "hole_frohlich_coupling": 1.67, "hole_polaron_binding_meV": 26, "hole_polaron_mass_m_e": 1.4, "mean_longitudinal_polar_phonon_meV": 15}, "structure": {"cell": {"a": 6.761, "b": 7.54, "c": 10.163, "beta": 90.83}, "sites": [["Tl", "2a", 0.1824, 0, 0.4916], ["Tb", "2a", 0.2862, 0.7779, 0.9981], ["P", "2a", 0.1865, 0.2865, 0.8225], ["P", "2a", 0.3125, 0.5065, 0.7012], ["Se", "2a", 0.0917, 0.6915, 0.2601], ["Se", "2a", 0.0993, 0.7178, 0.7297], ["Se", "2a", 0.129, 0.4113, 0.0164], ["Se", "2a", 0.3517, 0.411, 0.5057], ["Se", "2a", 0.425, 0.0859, 0.8275], ["Se", "2a", 0.4267, 0.0875, 0.1752]], "relaxed_in": "r²SCAN+rVV10", "starting_structure": "a calculated one from the Materials Project"}, "ground_state": {"method": "r²SCAN+rVV10", "program": "our DFT code", "energy_above_hull_meV_per_atom": 0, "magnetic_order_without_4f_moments": "none"}, "notes_on_the_results": {"notes": ["ε∞ is 7.51 and ε₀ is 12.4, and 1/ε∞ − 1/ε₀, as a mean over directions, is 0.0525. The longitudinal polar modes that screen most lie between 7 and 53 meV. One mean stands for them only roughly.", "Electrons, at Γ: the conductivity mass is 1.3, and α uses ⟨√m⟩² = 1.4. Summed over the polar modes, α is 1.94, and with a mean phonon of 15 meV the length √(ħ/2mω) is 13.4 Å. The polaron is bound by 30.6 meV, and its mass is 2.0.", "Holes, at the zone-boundary point k = (0.5, 0, −0.5): the conductivity mass is 0.94, and α uses ⟨√m⟩² = 1.0. Summed over the polar modes, α is 1.67, and with a mean phonon of 15 meV the length √(ħ/2mω) is 15.4 Å. The polaron is bound by 26.2 meV, and its mass is 1.4. With the band's anisotropy, the coupling is taken to add to the polaron's mass as α = 1.94 would in a round band. By direction and band, the masses run from about 0.51 to 2.1 or more, so one mass stands for them only roughly. Another valley at the zone-boundary point k = (0, 0, 0.5), 0.09 eV further from the gap, is left out."]}, "run_times": {"this_property": ["Our DFT code, r²SCAN+rVV10 finite-difference Γ-point phonons with their ground state (20 atoms, 36 k-points): 76 min on 16 vCPUs (Intel Xeon).", "Our DFT code, r²SCAN DFPT permittivity and Born charges with their ground state (20 atoms, 36 k-points, 4×4×4 k-mesh for the field's response in a reduced basis): 7.8 min on 16 vCPUs (Intel Xeon).", "Our DFT code, r²SCAN+rVV10 single point with band energies, 4 runs (20 atoms, 24 k-points): from 12 s (bands at 5 k-points) to 97 s (bands at 105 k-points) on 16 vCPUs (Intel Xeon), summing to 3.8 min.", "Together these used 23 vCPU-hours."]}}